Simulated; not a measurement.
{"formula": "Y2MgGeO6", "space_group": "R-3", "property": "electric field gradients and quadrupole couplings", "method": {"name": "r²SCAN", "program": "dft", "known_error": "In our tests on 74 crystals, 83 quadrupole couplings of various elements lay typically 10% from the measured ones, and within 25% four times in five, though small ones can be far off."}, "notes": ["The gradients are for atoms at rest. Vzz is the tensor's principal value of largest size. A coupling is the size of eQVzz/h, for the isotope's tabulated quadrupole moment Q (Stone, IAEA, INDC(NDS)-0833, 2021).", "The remaining notes are on the crystal's structure and ground state.", "The gap in r²SCAN is typically 20 to 30% too narrow, by our tests."], "structure": {"cell": {"a": 5.422, "c": 12.884}, "sites": [["Y", "6c", 0, 0, 0.2582], ["Mg", "3a", 0, 0, 0], ["Ge", "3b", 0, 0, 0.5], ["O", "18f", 0.0208, 0.4204, 0.2502]], "relaxed_in": "r²SCAN", "starting_structure": "a calculated one from the Alexandria database"}, "values": {"sites": {"Y": {"Vzz_1e21_V_per_m2": 11.8, "asymmetry": 0.0}, "Mg": {"Vzz_1e21_V_per_m2": 0.7, "asymmetry": 0.0, "Vzz_axis": "along c", "isotope": "25Mg", "quadrupole_coupling_size_MHz": 3.36, "highest_NQR_line_MHz": 1.01}, "Ge": {"Vzz_1e21_V_per_m2": 0.38, "asymmetry": 0.0, "isotope": "73Ge", "quadrupole_coupling_size_MHz": 1.8, "highest_NQR_line_MHz": 0.3}, "O": {"Vzz_1e21_V_per_m2": 4.78, "asymmetry": 0.6, "isotope": "17O", "quadrupole_coupling_size_MHz": 2.96, "highest_NQR_line_MHz": 0.837}}}, "ground_state": {"method": "r²SCAN", "program": "dft", "energy_above_hull_meV_per_atom": 52, "magnetic_order": "none"}, "notes_on_the_results": {"notes": ["The remaining notes are on the crystal's structure and ground state.", "The crystal lies 52 meV per atom above another structure of this formula, one from our own calculations in space group P2_1/c."]}, "run_times": {"this_property": ["r²SCAN single point with electric field gradients (10 atoms, 7×7×7 k-mesh): 8 s on 4 vCPUs (AMD EPYC)."]}}